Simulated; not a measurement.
{"formula": "Hf6N", "space_group": "P-31m", "property": "optical response and colour of a metal", "method": {"name": "r²SCAN", "program": "dft", "known_error": "In our tests on 21 metals, its reflectance near 633 nm missed the measured one by 4 percentage points in the median, but by 19 to 28 in copper, TiN and AuAl₂, and in an earlier test by 38 in VN."}, "notes": ["The spectrum is that of independent particles, without local fields or spin–orbit coupling. The free electrons' damping isn't calculated, but taken as 0.1 eV. The transitions between bands are smeared by 0.1 eV, and their lifetimes, which would smooth peaks and dips, are left out.", "A reflectance is a flat surface's at normal incidence, and the colour is that of its mirror reflection in daylight. They and ε are means over polarisations. The film is free-standing and has that mean ε, and the sunlight is AM1.5G. The sphere is far smaller than the wavelength, and a value for a range is a mean over photon energy. The dip is the lowest clear local minimum from 390 to 750 nm, and its place is only rough.", "The lowest plasmon is taken as the first energy at which ε₁ rises through zero with an ε₂ under 2, or under 5 if that zero is sharp. The strongest peak of energy loss can lie far higher. Over 8 eV ε₁ often grazes zero, so the plasmon can be many eV wide, and another zero could have counted. Its energy hasn't been tested against measurement."], "caution": "The crystal's structure or ground state is in some doubt; see the notes after the results.", "structure": {"cell": {"a": 5.569, "c": 5.122}, "sites": [["Hf", "6k", 0.327, 0, 0.2535], ["N", "1a", 0, 0, 0]], "relaxed_in": "r²SCAN", "starting_structure": "a calculated one, made by putting other elements into a structure from the Materials Project or the Crystallography Open Database and relaxing it with the learned potential PET-OMat"}, "values": {"unscreened_plasma_energy_of_free_electrons_eV": 2.43, "least_unscreened_plasma_energy_over_polarisations_eV": 2.14, "polarisation_of_plasmon_and_onset": "along c", "lowest_plasmon_eV": 9.34, "interband_onset_eV": null, "reflectance_percent": {"450 nm": 52, "550 nm": 54, "633 nm": 49, "650 nm": 50}, "permittivity_at_633_nm": {"ε1": 6.6, "ε2": 20}, "dip_in_reflectance": {"wavelength_nm": 620, "reflectance_percent": 49}, "interband_ε2": {"0.5 eV": 42, "0.75 eV": 48, "1 eV": 39, "1.25 eV": 26, "1.5 eV": 22, "2 eV": 20, "3 eV": 15, "5 eV": 6.3}, "colour_CIELAB": {"L*": 78, "a*": -3, "b*": 0, "C*": 3}, "sunlight_absorbed_by_an_opaque_piece_percent": 45, "daylight_through_a_10_nm_film_percent": 21, "width_of_hyperbolic_range_eV": 0.0, "absorption_of_a_small_sphere_in_water_um2_per_um3": {"400 to 700 nm": 13, "700 to 1350 nm": 5.0}, "mean_interband_ε2_from_800_to_2500_nm": 36}, "ground_state": {"method": "r²SCAN", "program": "dft", "energy_above_hull_meV_per_atom": 11, "magnetic_order": "none"}, "notes_on_the_results": {"notes": ["The free electrons' plasma energy is 2.43 eV (2.1 across c and 2.9 along c). The plasmon is given for light polarised along c, where the crystal conducts best. That polarisation's ε₁ first rises through zero at 0.28 eV, but with an ε₂ of 60 that is too damped to count as a plasmon. The lowest zero that is sharp, or has little loss, is the plasmon at 9.34 eV.", "Up to 8 eV, the mean ε₂ of the transitions between bands has local peaks of 50 at 0.7 eV and 7.6 at 5.8 eV. For light polarised along c, the ε₂ of the transitions between bands is already over 1 at 0.3 eV, the lowest energy that is looked at, so no onset is given. A clear window, in which it stays under 1 just above the plasmon, is looked for only where the plasmon lies under 5 eV.", "At 633 nm, depending on the polarisation, it reflects 51% across c and 47% along c, a contrast of 4 points.", "The absorption of a small sphere of it in water has no strong, clear peak between 0.5 and 5 eV, but rises to 61 μm² per μm³ by 5 eV. The sphere's plasmon needs ε₁ near −3.5 and a small ε₂.", "From 0.88 eV to 1.83 eV, ε₁ is negative for one polarisation and positive for another, and that is the widest of several such stretches. But to count as hyperbolic it has to be larger in size than ε₂ in both, and no such range is 0.05 eV wide. Within that stretch it comes nearest at 1.24 eV, where ε is 6.9 + 24i across c and −8.1 + 31i along c.", "The remaining notes are on the crystal's structure and ground state.", "The crystal lies 11 meV per atom above another structure of this formula, one from OQMD in space group P-31c."]}, "run_times": {"this_property": ["r²SCAN single point with independent-particle optics (7 atoms, 576 k-points, 71 empty bands): 47 min on 4 vCPUs (AMD EPYC)."]}}